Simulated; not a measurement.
{"formula": "HgP2", "space_group": "R3m", "property": "second-order optical susceptibility", "method": {"name": "r²SCAN perturbation theory to third order, for the electrons at low frequency with the ions held, on the structure from r²SCAN+rVV10", "program": "The DFT code, with our own scripts for the figures over directions", "known_error": "In our tests on CdTe, ZnGeP₂, GaAs and ZnO, whose gaps in r²SCAN are under 1.5 eV, the largest entries were 1.2, 1.2, 1.35 and 3.2 times those measured with infrared light (ZnO's by Zu et al., arXiv:2304.14532), and a smaller entry was far rougher."}, "notes": ["The response has local fields but no excitons, and keeps r²SCAN's own gap, which is about 1.0 eV on its k-mesh, though a mesh can miss the band edges.", "d is half of χ⁽²⁾, in Voigt's notation with x along a and z along c. Symmetry, and Kleinman's at low frequency, gives the entries that aren't listed, and all change sign in the inverted crystal.", "A powder's d is Kurtz and Perry's root mean square over orientations, which ignores phase matching. The largest d is a size, without its sign.", "The tests that give the known error had no compound of Hg.", "The values leave out spin–orbit coupling.", "The remaining notes are on the crystal's structure and ground state.", "Without spin–orbit coupling, a narrow gap in r²SCAN+rVV10 of a compound of Sb, Te, Hg or Tl can be too wide as well as too narrow."], "caution": "The crystal's structure or ground state is in some doubt; see the notes after the results.", "structure": {"cell": {"a": 3.263, "c": 22.164}, "sites": [["Hg", "3a", 0, 0, 0], ["P", "3a", 0, 0, 0.1975], ["P", "3a", 0, 0, 0.4753]], "relaxed_in": "r²SCAN+rVV10", "starting_structure": "a calculated one from the Alexandria database"}, "values": {"powder_d_pm_per_V": 239, "largest_d_with_pump_and_harmonic_polarised_alike_pm_per_V": 364, "light_polarised_for_that_d": "at θ = 69° from z and φ = 30° from x", "d_pm_per_V": {"d22": -269, "d31": 158, "d33": -52.3}, "refractive_indices_for_light_polarised": {"across c": 4.434, "along c": 3.322}, "miller_ratio_pm_per_V": 0.061}, "ground_state": {"method": "r²SCAN+rVV10", "program": "dft", "energy_above_hull_meV_per_atom": 41, "magnetic_order": "none"}, "notes_on_the_results": {"notes": ["Miller's ratio is the powder's d over the cube of the mean linear susceptibility. The run bounds its own numerical error at 0.45 pm/V in an entry of d.", "The remaining notes are on the crystal's structure and ground state.", "Another structure of this formula, one built by analogy with a form of CdP₂, in space group Pna2_1, lies 37 meV per atom below the crystal."]}, "run_times": {"this_property": ["r²SCAN DFPT Raman tensors and χ⁽²⁾ with their ground state (3 atoms, 7×7×7 k-mesh, 13×13×13 k-mesh for the density and further k-points of its own for the field's response): 2.9 min on 16 vCPUs (AMD EPYC)."]}}